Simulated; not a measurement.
{"formula": "Ca4Pd3Ga", "space_group": "Pmm2", "property": "orbital make-up of the electronic states", "method": {"name": "r²SCAN, with Löwdin's projections of the states", "program": "our DFT code", "known_error": "In our tests on 61 crystals, our DFT code and VASP agreed within 0.05 eV on a centre and 1 point on a share nine times in ten, but another choice of orbitals often changes a share by 10 to 60% of itself, and typically moves a centre by 0.1 eV, or by 0.3 for an early metal's d and 0.7 for a metal's p."}, "notes": ["Our DFT code projects the states on free atoms' orbitals, made orthogonal by Löwdin's method, and our own script averages over energy, so counts and shares are approximate.", "A shell's centre is the mean energy of the middle 80% of its filled states, over all its element's atoms, and its marks are the means around their 10% and 90% points. Its count includes its share of the bonds, so a formally empty shell has one too.", "Energies are from the Fermi level, and states are counted down to −12 eV, or −17 for Ga 4s and Ga 4p. A shell may have gaps between its marks, so its centre is a mean and needn't be a level. Weight in a distant band can pull a mark far out, and the centre too.", "Densities of states are of both spins, and are converged to about 5%, except beside narrow peaks and in dips. Those at the Fermi level are averaged over about 0.1 eV, so beside a steep edge they take in its tail.", "The rest of the states lies in shells that aren't named, such as most elements' outer s, or in no orbital, as between the atoms. Most metals' empty p shells aren't projected on, so their neighbours' counts and shares take in part of that weight.", "The empty d shell of Ca is projected on for the shares, and not for the counts.", "The d shell of Ca is wide enough to take in part of the neighbours' states, so its weight at the Fermi level can be too high."], "structure": {"cell": {"a": 4.06, "b": 4.372, "c": 10.933}, "sites": [["Ca", "1a", 0, 0, 0], ["Ca", "1b", 0, 0.5, 0.3005], ["Ca", "1c", 0.5, 0, 0.5135], ["Ca", "1d", 0.5, 0.5, 0.7805], ["Pd", "1a", 0, 0, 0.7243], ["Pd", "1b", 0, 0.5, 0.5702], ["Pd", "1c", 0.5, 0, 0.2056], ["Ga", "1d", 0.5, 0.5, 0.0899]], "relaxed_in": "r²SCAN", "starting_structure": "a calculated one from the Alexandria database"}, "values": {"filled_shells": {"Pd 4d": {"electrons_per_atom": 9.6, "centre_eV": -2.82, "lower_mark_eV": -3.6, "upper_mark_eV": -1.7}, "Ga 4s": {"electrons_per_atom": 1.6, "centre_eV": -6.16, "lower_mark_eV": -7.4, "upper_mark_eV": -1.8}, "Ga 4p": {"electrons_per_atom": 2.8, "centre_eV": -1.88, "lower_mark_eV": -3.7, "upper_mark_eV": -0.3}}, "states_at_the_fermi_level_per_eV_per_atom": 0.32, "mean_states_per_eV_per_atom_in_ranges_from_the_fermi_level": {"−1.5 to 0 eV": 0.43, "−0.3 to 0 eV": 0.41, "0 to 0.3 eV": 0.42, "0 to 1.5 eV": 0.57}, "shares_at_the_fermi_level_percent": {"Ca 3d": 33, "Ga 4p": 26, "Pd 4d": 11, "Ga 4s": 1, "the rest": 30}, "states_at_the_fermi_level_per_eV_per_atom_of_its_element": {"Ca 3d": 0.21, "Pd 4d": 0.089, "Ga 4s": 0.031, "Ga 4p": 0.65}}, "ground_state": {"method": "r²SCAN", "program": "our DFT code", "energy_above_hull_meV_per_atom": 51, "magnetic_order": "none"}, "notes_on_the_results": {"notes": ["Within 1.5 eV of the Fermi level the density of states, per eV and atom and averaged over about 0.1 eV, is highest (0.70) at the lower end of that range. Within 1.5 eV of the Fermi level it is lowest (0.27) at −0.95 eV."]}, "run_times": {"this_property": ["Our DFT code, r²SCAN single point with density of states, 2 runs (8 atoms, 288 k-points, 1,440-point k-mesh for the density of states): 32 to 69 s each on 16 vCPUs.", "Of these, the runs added for the analysis of the shells (methods run: r²SCAN) used 18 vCPU-minutes.", "Of these, the runs added for the analysis of the Fermi level (methods run: r²SCAN) used 8.5 vCPU-minutes.", "A calculation may also rest on runs that weren't added for it."]}}